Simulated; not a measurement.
{"formula": "C10H4Cl8N2Zn", "space_group": "P4_2nm", "property": "band gap", "method": {"name": "HSE06, without phonons or spin–orbit coupling, but for the values that name the coupling", "program": "dft", "known_error": "In our tests on crystals of molecules or rare-gas atoms, HSE06's gap was 2 to 4.6 eV narrower than our G₀W₀'s and 3.8 narrower than one measured band gap, though 0.3 above one edge of absorption."}, "notes": ["HSE06's band edges were sought on its k-mesh, at points where the ground state's bands lie at or near their edges, and where its own levels pointed to a narrower gap. So a place that symmetry doesn't fix is usually taken from those bands, and is only rough.", "Coordinates of k are in the reciprocal axes of the conventional cell."], "values": {"band_gap_eV": 4.39, "gap_type": "indirect, but nearly direct", "valence_top_at": "Z", "conduction_bottom_at": "A", "least_direct_gap_eV": 4.41, "least_direct_gap_at": "near k = (0.33, 0.33, 0.5)", "band_gap_with_spin_orbit_eV": 4.38}, "structure": {"cell": {"a": 12.346, "c": 5.228}, "sites": [["Zn", "2a", 0, 0, 0.0014], ["C", "4c", 0.2004, 0.2004, 0.3691], ["C", "8d", 0.054, 0.1865, 0.6705], ["C", "8d", 0.1053, 0.2423, 0.4753], ["N", "4c", 0.0934, 0.0934, 0.7619], ["H", "8d", 0.0208, 0.7838, 0.7532], ["Cl", "4c", 0.2616, 0.2616, 0.1162], ["Cl", "4c", 0.3857, 0.3857, 0.6801], ["Cl", "8d", 0.0484, 0.3588, 0.3598]], "relaxed_in": "r²SCAN+rVV10", "starting_structure": "a measured one from the Crystallography Open Database"}, "ground_state": {"method": "r²SCAN+rVV10", "program": "dft", "energy_above_hull_meV_per_atom": 176, "band_gap_eV": 3.55, "magnetic_order": "none"}, "notes_on_the_results": {"notes": ["The gap with spin–orbit coupling is HSE06's, less the 0.01 eV that the coupling takes from the gap in r²SCAN on this structure."]}, "run_times": {"this_property": ["HSE06 single point with band energies (50 atoms, 8 k-points, bands at 3 k-points): 51 s on 32 vCPUs (Intel Xeon).", "r²SCAN single point (50 atoms, 12 k-points): 31 s on 4 vCPUs (Intel Xeon).", "r²SCAN single point (50 atoms, 63 k-points): 20 s on 16 vCPUs (Intel Xeon).", "r²SCAN single point with band energies, 3 runs (50 atoms, 12 k-points): from 18 s (bands at 16 k-points) to 47 s (bands at 35 k-points) on 16 vCPUs, summing to 83 s.", "r²SCAN+SOC single point with band energies (50 atoms, 12 k-points, with a search for the band edges over many further k-points): 2.9 min on 16 vCPUs (Intel Xeon).", "Together these used 1.7 vCPU-hours.", "Of these, the runs added for a study of the band edges with spin–orbit coupling (methods run: r²SCAN, r²SCAN+SOC) used 76 vCPU-minutes.", "A calculation may also rest on runs that weren't added for it."]}}